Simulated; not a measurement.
{"formula": "Ca2Mg3Zn4", "space_group": "Cmce", "property": "plasma frequency and Fermi velocity", "method": {"name": "r²SCAN", "program": "The DFT code and BoltzTraP2 26.3.1", "known_error": "In our tests on 28 metals, its plasma frequencies missed the measured ones by 13% in the median and were mostly too high, most of all in the magnets Fe and FeSn, at 1.7 and 2.6 times the measured."}, "notes": ["BoltzTraP2 interpolated the bands from 4600 irreducible k-points. The sums over the Fermi surface are at 300 K, without spin–orbit coupling. The plasma frequency is Drude's, unscreened. All electrons are taken to have one mean free path λ, which isn't calculated. Correlations that make electrons heavier are left out."], "values": {"plasma_frequency_eV": 4.14, "rms_fermi_velocity_1e5_m_per_s": 5.69, "resistivity_times_mean_free_path_1e-16_ohm_m2": 17.7, "lowest_plasma_frequency_eV": 3.81, "highest_plasma_frequency_eV": 4.47, "resistivity_times_mean_free_path_along_best_axis_1e-16_ohm_m2": 15.8, "resistivity_times_mean_free_path_along_worst_axis_1e-16_ohm_m2": 19.7}, "structure": {"cell": {"a": 6.096, "b": 17.386, "c": 7.345}, "sites": [["Ca", "8f", 0, 0.097, 0.3981], ["Mg", "4a", 0, 0, 0], ["Mg", "8e", 0.25, 0.259, 0.25], ["Zn", "8e", 0.25, 0.4221, 0.25], ["Zn", "8f", 0, 0.1577, -0.0031]], "relaxed_in": "r²SCAN", "starting_structure": "a calculated one from the Alexandria database"}, "ground_state": {"method": "r²SCAN", "program": "dft", "energy_above_hull_meV_per_atom": 61, "magnetic_order": "none"}, "notes_on_the_results": {"notes": ["The plasma frequency is 4.47 eV along a, 4.11 along b and 3.81 along c, with a root mean square of 4.14. On their own k-mesh, these sums have 0.44 states per eV and atom at the Fermi level.", "The resistivity times λ is 15.8 × 10⁻¹⁶ Ω m² along a, 18.1 along b and 19.7 along c, with a harmonic mean of 17.7."]}, "run_times": {"this_property": ["r²SCAN single point with band energies, 13 runs (18 atoms, 144 k-points): from 13 s (bands at 42 k-points) to 2.3 min (bands at 1,717 k-points) on 16 vCPUs (AMD EPYC), summing to 11 min.", "BoltzTraP2, band interpolation and Boltzmann transport, 5 runs (18 atoms): from 3 s (8 bands, 42 irreducible k-points) to 19 s (10 bands, 1,717 irreducible k-points) on 4 vCPUs (AMD EPYC), summing to 40 s.", "BoltzTraP2, band interpolation and Boltzmann transport (18 atoms, 10 bands, 4,600 irreducible k-points): 69 s on 32 vCPUs (Intel Xeon).", "Together these used 3.5 vCPU-hours."]}}